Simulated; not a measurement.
{"series": "dissociative adsorption, as the face changes (reaction: SiH₃CH₃(g) → SiH₂CH₃* + H*; crystal: Ge; cover of the other sites: none)", "what_changes": "the face", "about": "These values are gathered from the members' own records, and the series may have further members that aren't given here. A pair of members is compared in the methods that have both. The methods disagree on it if two put it in opposite orders, each by more than any stated margin, and it's otherwise too close to tell if one is within that margin. Signs are counted likewise. A percentage is null where the mean size is within the margin. Agreement between methods doesn't show that they're right.", "quantities": [{"quantity": "the barrier from the lowest earlier minimum on the surface to the saddle, in eV", "methods_and_checks": ["Plane-wave PAW DFT on slabs in the DFT code, with no zero-point terms. A learned potential proposed the structures, r²SCAN+rVV10 converged them, and any other method is a single point on those. This sort of step missed our check against measurements. Against 3 measured activation energies of hydrides' and HCl's sticking on Si(001) and Ge(001), with zero-point terms added and the lowest of our mechanisms for each, r²SCAN+rVV10 was off by 0.33 eV on average (98% of their mean size), and too low in each. On the same structures the error was 0.26 eV (77%) in HSE06-D3(BJ), 0.21 eV (62%) in rev-vdW-DF2, 0.19 eV (57%) in RPBE. An apparent activation energy of sticking is only a rough measure of the saddle's energy from the gas. RPBE has no dispersion term, so can put a state that dispersion binds, as it does a large adsorbed molecule, far too high. The methods' agreement is therefore also counted without it."], "members": [{"member": "(001)-2×1, at the two atoms of one dimer (bare Ge and bare Ge)", "r²SCAN+rVV10": 0.6, "HSE06-D3(BJ)": 0.72, "rev-vdW-DF2": 0.69, "RPBE": 0.5}, {"member": "(111)-2×2 with adatoms, at an adatom and the nearest rest atom (bare Ge and bare Ge)", "note": "Its own record lists a doubt.", "r²SCAN+rVV10": 0.76, "HSE06-D3(BJ)": 0.78, "rev-vdW-DF2": 0.89, "RPBE": 0.99}], "agreement": {"margin": 0.03, "all methods but RPBE": {"on_each_member's_sign": {"agree": 2, "disagree": 0}, "on_each_pair's_order": {"agree": 1, "disagree": 0}}, "all methods": {"on_each_member's_sign": {"agree": 2, "disagree": 0}, "on_each_pair's_order": {"agree": 1, "disagree": 0}}, "HSE06-D3(BJ) against r²SCAN+rVV10": {"on_each_member's_sign": {"agree": 2, "disagree": 0}, "on_each_pair's_order": {"agree": 1, "disagree": 0}, "mean_difference": 0.07, "mean_absolute_difference_as_percent_of_the_mean_size": 10.3, "mean_absolute_difference_in_changes_between_members_as_percent_of_their_mean_size": 62.5}, "rev-vdW-DF2 against r²SCAN+rVV10": {"on_each_member's_sign": {"agree": 2, "disagree": 0}, "on_each_pair's_order": {"agree": 1, "disagree": 0}, "mean_difference": 0.11, "mean_absolute_difference_as_percent_of_the_mean_size": 16.2, "mean_absolute_difference_in_changes_between_members_as_percent_of_their_mean_size": 25.0}, "RPBE against r²SCAN+rVV10": {"on_each_member's_sign": {"agree": 2, "disagree": 0}, "on_each_pair's_order": {"agree": 1, "disagree": 0}, "mean_difference": 0.065, "mean_absolute_difference_as_percent_of_the_mean_size": 24.3, "mean_absolute_difference_in_changes_between_members_as_percent_of_their_mean_size": 206.2}}}, {"quantity": "the largest rise on the whole way from the reactants to the products, any desorption included, in eV", "methods_and_checks": ["Plane-wave PAW DFT on slabs in the DFT code, with no zero-point terms. A learned potential proposed the structures, r²SCAN+rVV10 converged them, and any other method is a single point on those. This sort of step missed our check against measurements. Against 3 measured activation energies of hydrides' and HCl's sticking on Si(001) and Ge(001), with zero-point terms added and the lowest of our mechanisms for each, r²SCAN+rVV10 was off by 0.33 eV on average (98% of their mean size), and too low in each. On the same structures the error was 0.26 eV (77%) in HSE06-D3(BJ), 0.21 eV (62%) in rev-vdW-DF2, 0.19 eV (57%) in RPBE. An apparent activation energy of sticking is only a rough measure of the saddle's energy from the gas. RPBE has no dispersion term, so can put a state that dispersion binds, as it does a large adsorbed molecule, far too high. The methods' agreement is therefore also counted without it."], "members": [{"member": "(001)-2×1, at the two atoms of one dimer (bare Ge and bare Ge)", "r²SCAN+rVV10": 0.6, "HSE06-D3(BJ)": 0.72, "rev-vdW-DF2": 0.69, "RPBE": 0.77}, {"member": "(111)-2×2 with adatoms, at an adatom and the nearest rest atom (bare Ge and bare Ge)", "note": "Its own record lists a doubt.", "r²SCAN+rVV10": 0.76, "HSE06-D3(BJ)": 0.78, "rev-vdW-DF2": 0.89, "RPBE": 1.14}], "agreement": {"margin": 0.03, "all methods but RPBE": {"on_each_member's_sign": {"agree": 2, "disagree": 0}, "on_each_pair's_order": {"agree": 1, "disagree": 0}}, "all methods": {"on_each_member's_sign": {"agree": 2, "disagree": 0}, "on_each_pair's_order": {"agree": 1, "disagree": 0}}, "HSE06-D3(BJ) against r²SCAN+rVV10": {"on_each_member's_sign": {"agree": 2, "disagree": 0}, "on_each_pair's_order": {"agree": 1, "disagree": 0}, "mean_difference": 0.07, "mean_absolute_difference_as_percent_of_the_mean_size": 10.3, "mean_absolute_difference_in_changes_between_members_as_percent_of_their_mean_size": 62.5}, "rev-vdW-DF2 against r²SCAN+rVV10": {"on_each_member's_sign": {"agree": 2, "disagree": 0}, "on_each_pair's_order": {"agree": 1, "disagree": 0}, "mean_difference": 0.11, "mean_absolute_difference_as_percent_of_the_mean_size": 16.2, "mean_absolute_difference_in_changes_between_members_as_percent_of_their_mean_size": 25.0}, "RPBE against r²SCAN+rVV10": {"on_each_member's_sign": {"agree": 2, "disagree": 0}, "on_each_pair's_order": {"agree": 1, "disagree": 0}, "mean_difference": 0.275, "mean_absolute_difference_as_percent_of_the_mean_size": 40.4, "mean_absolute_difference_in_changes_between_members_as_percent_of_their_mean_size": 131.2}}}, {"quantity": "the saddle's energy from the gas, in eV", "methods_and_checks": ["Plane-wave PAW DFT on slabs in the DFT code, with no zero-point terms. A learned potential proposed the structures, r²SCAN+rVV10 converged them, and any other method is a single point on those. This sort of step missed our check against measurements. Against 3 measured activation energies of hydrides' and HCl's sticking on Si(001) and Ge(001), with zero-point terms added and the lowest of our mechanisms for each, r²SCAN+rVV10 was off by 0.33 eV on average (98% of their mean size), and too low in each. On the same structures the error was 0.26 eV (77%) in HSE06-D3(BJ), 0.21 eV (62%) in rev-vdW-DF2, 0.19 eV (57%) in RPBE. An apparent activation energy of sticking is only a rough measure of the saddle's energy from the gas. RPBE has no dispersion term, so can put a state that dispersion binds, as it does a large adsorbed molecule, far too high. The methods' agreement is therefore also counted without it."], "members": [{"member": "(001)-2×1, at the two atoms of one dimer (bare Ge and bare Ge)", "r²SCAN+rVV10": 0.09, "HSE06-D3(BJ)": 0.08, "rev-vdW-DF2": 0.31, "RPBE": 0.77}, {"member": "(111)-2×2 with adatoms, at an adatom and the nearest rest atom (bare Ge and bare Ge)", "note": "Its own record lists a doubt.", "r²SCAN+rVV10": 0.48, "HSE06-D3(BJ)": 0.38, "rev-vdW-DF2": 0.63, "RPBE": 1.14}], "agreement": {"margin": 0.03, "all methods but RPBE": {"on_each_member's_sign": {"agree": 2, "disagree": 0}, "on_each_pair's_order": {"agree": 1, "disagree": 0}}, "all methods": {"on_each_member's_sign": {"agree": 2, "disagree": 0}, "on_each_pair's_order": {"agree": 1, "disagree": 0}}, "HSE06-D3(BJ) against r²SCAN+rVV10": {"on_each_member's_sign": {"agree": 2, "disagree": 0}, "on_each_pair's_order": {"agree": 1, "disagree": 0}, "mean_difference": -0.055, "mean_absolute_difference_as_percent_of_the_mean_size": 19.3, "mean_absolute_difference_in_changes_between_members_as_percent_of_their_mean_size": 23.1}, "rev-vdW-DF2 against r²SCAN+rVV10": {"on_each_member's_sign": {"agree": 2, "disagree": 0}, "on_each_pair's_order": {"agree": 1, "disagree": 0}, "mean_difference": 0.185, "mean_absolute_difference_as_percent_of_the_mean_size": 64.9, "mean_absolute_difference_in_changes_between_members_as_percent_of_their_mean_size": 17.9}, "RPBE against r²SCAN+rVV10": {"on_each_member's_sign": {"agree": 2, "disagree": 0}, "on_each_pair's_order": {"agree": 1, "disagree": 0}, "mean_difference": 0.67, "mean_absolute_difference_as_percent_of_the_mean_size": 235.1, "mean_absolute_difference_in_changes_between_members_as_percent_of_their_mean_size": 5.1}}}, {"quantity": "the adsorption energy, in eV", "methods_and_checks": ["Plane-wave PAW DFT on slabs in the DFT code, with no zero-point terms. A learned potential proposed the structures, r²SCAN+rVV10 converged them, and any other method is a single point on those. This sort of step missed our check against measurements. Against 3 measured activation energies of hydrides' and HCl's sticking on Si(001) and Ge(001), with zero-point terms added and the lowest of our mechanisms for each, r²SCAN+rVV10 was off by 0.33 eV on average (98% of their mean size), and too low in each. On the same structures the error was 0.26 eV (77%) in HSE06-D3(BJ), 0.21 eV (62%) in rev-vdW-DF2, 0.19 eV (57%) in RPBE. An apparent activation energy of sticking is only a rough measure of the saddle's energy from the gas. RPBE has no dispersion term, so can put a state that dispersion binds, as it does a large adsorbed molecule, far too high. The methods' agreement is therefore also counted without it."], "members": [{"member": "(001)-2×1, at the two atoms of one dimer (bare Ge and bare Ge)", "r²SCAN+rVV10": -0.5, "HSE06-D3(BJ)": -0.64, "rev-vdW-DF2": -0.38, "RPBE": 0.27}, {"member": "(111)-2×2 with adatoms, at an adatom and the nearest rest atom (bare Ge and bare Ge)", "note": "Its own record lists a doubt.", "r²SCAN+rVV10": -0.28, "HSE06-D3(BJ)": -0.4, "rev-vdW-DF2": -0.26, "RPBE": 0.14}], "agreement": {"margin": 0.03, "all methods but RPBE": {"on_each_member's_sign": {"agree": 2, "disagree": 0}, "on_each_pair's_order": {"agree": 1, "disagree": 0}}, "all methods": {"on_each_member's_sign": {"agree": 0, "disagree": 2}, "on_each_pair's_order": {"agree": 0, "disagree": 1}}, "HSE06-D3(BJ) against r²SCAN+rVV10": {"on_each_member's_sign": {"agree": 2, "disagree": 0}, "on_each_pair's_order": {"agree": 1, "disagree": 0}, "mean_difference": -0.13, "mean_absolute_difference_as_percent_of_the_mean_size": 33.3, "mean_absolute_difference_in_changes_between_members_as_percent_of_their_mean_size": 9.1}, "rev-vdW-DF2 against r²SCAN+rVV10": {"on_each_member's_sign": {"agree": 2, "disagree": 0}, "on_each_pair's_order": {"agree": 1, "disagree": 0}, "mean_difference": 0.07, "mean_absolute_difference_as_percent_of_the_mean_size": 17.9, "mean_absolute_difference_in_changes_between_members_as_percent_of_their_mean_size": 45.5}, "RPBE against r²SCAN+rVV10": {"on_each_member's_sign": {"agree": 0, "disagree": 2}, "on_each_pair's_order": {"agree": 0, "disagree": 1}, "mean_difference": 0.595, "mean_absolute_difference_as_percent_of_the_mean_size": 152.6, "mean_absolute_difference_in_changes_between_members_as_percent_of_their_mean_size": 159.1}}}, {"quantity": "the reaction energy, in eV", "methods_and_checks": ["Plane-wave PAW DFT on slabs in the DFT code, with no zero-point terms. A learned potential proposed the structures, r²SCAN+rVV10 converged them, and any other method is a single point on those. This sort of step missed our check against measurements. Against 3 measured activation energies of hydrides' and HCl's sticking on Si(001) and Ge(001), with zero-point terms added and the lowest of our mechanisms for each, r²SCAN+rVV10 was off by 0.33 eV on average (98% of their mean size), and too low in each. On the same structures the error was 0.26 eV (77%) in HSE06-D3(BJ), 0.21 eV (62%) in rev-vdW-DF2, 0.19 eV (57%) in RPBE. An apparent activation energy of sticking is only a rough measure of the saddle's energy from the gas. RPBE has no dispersion term, so can put a state that dispersion binds, as it does a large adsorbed molecule, far too high. The methods' agreement is therefore also counted without it."], "members": [{"member": "(001)-2×1, at the two atoms of one dimer (bare Ge and bare Ge)", "r²SCAN+rVV10": -1.61, "HSE06-D3(BJ)": -1.69, "rev-vdW-DF2": -1.23, "RPBE": -0.79}, {"member": "(111)-2×2 with adatoms, at an adatom and the nearest rest atom (bare Ge and bare Ge)", "note": "Its own record lists a doubt.", "r²SCAN+rVV10": -0.97, "HSE06-D3(BJ)": -1.19, "rev-vdW-DF2": -0.63, "RPBE": -0.18}], "agreement": {"margin": 0.03, "all methods but RPBE": {"on_each_member's_sign": {"agree": 2, "disagree": 0}, "on_each_pair's_order": {"agree": 1, "disagree": 0}}, "all methods": {"on_each_member's_sign": {"agree": 2, "disagree": 0}, "on_each_pair's_order": {"agree": 1, "disagree": 0}}, "HSE06-D3(BJ) against r²SCAN+rVV10": {"on_each_member's_sign": {"agree": 2, "disagree": 0}, "on_each_pair's_order": {"agree": 1, "disagree": 0}, "mean_difference": -0.15, "mean_absolute_difference_as_percent_of_the_mean_size": 11.6, "mean_absolute_difference_in_changes_between_members_as_percent_of_their_mean_size": 21.9}, "rev-vdW-DF2 against r²SCAN+rVV10": {"on_each_member's_sign": {"agree": 2, "disagree": 0}, "on_each_pair's_order": {"agree": 1, "disagree": 0}, "mean_difference": 0.36, "mean_absolute_difference_as_percent_of_the_mean_size": 27.9, "mean_absolute_difference_in_changes_between_members_as_percent_of_their_mean_size": 6.3}, "RPBE against r²SCAN+rVV10": {"on_each_member's_sign": {"agree": 2, "disagree": 0}, "on_each_pair's_order": {"agree": 1, "disagree": 0}, "mean_difference": 0.805, "mean_absolute_difference_as_percent_of_the_mean_size": 62.4, "mean_absolute_difference_in_changes_between_members_as_percent_of_their_mean_size": 4.7}}}]}